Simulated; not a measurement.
{"formula": "InPO4·2H2O", "space_group": "P2_1/c", "property": "effective masses", "method": {"name": "r²SCAN without spin–orbit coupling or phonons, as the bare bands' conductivity masses, averaged over each edge's carriers at 300 K", "program": "The DFT code and BoltzTraP2 26.3.1", "known_error": "We have no test on bands as narrow as its holes', whose masses depend strongly on the functional, and whose real carriers often hop as small polarons, while in our tests the electrons' masses of 12 semiconductors were 8% off HSE06's."}, "notes": ["A carrier's mass is the harmonic mean over directions.", "The distance to the next band is the least at one k-point, among the states within 0.1 eV of the edge.", "A density-of-states mass gives the effective density of states at 300 K, and can lie under the conductivity mass where a band isn't parabolic.", "The remaining notes are on the crystal's structure and ground state.", "The gap in r²SCAN is typically 20 to 30% too narrow, by our tests."], "caution": "The crystal's structure or ground state is in some doubt; see the notes after the results.", "structure": {"cell": {"a": 5.385, "b": 10.391, "c": 10.084, "beta": 118.81}, "sites": [["In", "4e", 0.1229, 0.1714, 0.2111], ["H", "4e", 0.0869, 0.0394, 0.7419], ["H", "4e", 0.3751, 0.1546, 0.5288], ["H", "4e", 0.3589, 0.5466, 0.2891], ["H", "4e", 0.4035, 0.6857, 0.0258], ["P", "4e", 0.2676, 0.6431, 0.6742], ["O", "4e", 0.06, 0.6666, 0.7362], ["O", "4e", 0.161, 0.7091, 0.5193], ["O", "4e", 0.1506, 0.5501, 0.2402], ["O", "4e", 0.2961, 0.4966, 0.66], ["O", "4e", 0.42, 0.1377, 0.447], ["O", "4e", 0.4413, 0.2011, 0.7146]], "relaxed_in": "r²SCAN", "starting_structure": "a measured one from the Crystallography Open Database"}, "values": {"electron_mass_mₑ": 0.51, "electron_masses_by_direction_mₑ": {"at 8° from the normal to the bc plane": 0.5, "along b": 0.51, "at 8° from c": 0.53}, "electron_density_of_states_mass_mₑ": 0.51, "effective_density_of_conduction_states_at_300_K_per_cm3": 9e+18, "conduction_bottom_at": "Γ", "distance_to_the_next_conduction_band_eV": 1.17, "hole_mass_mₑ": 15, "hole_masses_by_direction_mₑ": {"at 2° from a": 7.4, "along b": 24, "at 2° from the normal to the ab plane": 37}, "hole_density_of_states_mass_mₑ": 12, "effective_density_of_valence_states_at_300_K_per_cm3": 1.1e+21, "valence_top_at": "Γ", "distance_to_the_next_valence_band_eV": 0.0}, "ground_state": {"method": "r²SCAN", "program": "dft", "energy_above_hull_meV_per_atom": 0, "magnetic_order": "none"}, "notes_on_the_results": {"notes": ["The remaining notes are on the crystal's structure and ground state.", "The crystal's relaxation moved far from the starting structure."]}, "run_times": {"this_property": ["r²SCAN single point with band energies, 5 runs (48 atoms, 24 k-points): from 15 s (bands at 38 k-points) to 60 s (bands at 320 k-points) on 16 vCPUs (AMD EPYC), summing to 3.1 min.", "BoltzTraP2, band interpolation and Boltzmann transport (48 atoms, 13 bands, 318 irreducible k-points): 5 s on 4 vCPUs (AMD EPYC).", "Together these used 50 vCPU-minutes."]}}